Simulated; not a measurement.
{"formula": "Y6Mg23Ge", "space_group": "Fm-3m", "property": "relaxed structure and formation energy", "method": {"name": "r²SCAN", "program": "dft", "known_error": "On alloys and other crystals with few anions or none in our tests, it missed measured formation enthalpies by 0.05 eV per atom and volumes by 1.5% on average. Its competing phases and elements may have used any of our builds. Put on one zero, their energies agreed within 0.13 meV per atom in nine of ten, but about one magnetic run in fifty ended in another state."}, "notes": ["A learned potential took the relaxation's first steps, and DFT finished it. No distortion of lower symmetry was looked for, except any that an order of spins or orbitals brings, so the crystal may be unstable against one.", "The hull is built from a list of measured and predicted phases of these elements, in the same method. Most of those were relaxed by a learned potential and then loosely by DFT, which in a few left the potential's cell as it was.", "In our tests the cohesive energies of 22 transition metals missed by 0.4 eV per atom on average, and a compound carries its elements' errors in proportion.", "The states at the Fermi level are averaged over about 0.1 eV.", "A label such as Mg1 counts that element's sites, in the structure's order.", "The formation energy is relative to hcp Y (ferromagnetic in r²SCAN, unlike the real metal; the moments lower that metal by about 40 meV per Y atom), hcp Mg and diamond Ge.", "Our list of phases has no other structure of this formula, so none was compared."], "structure": {"cell": {"a": 14.303}, "sites": [["Y", "24e", 0.2993, 0, 0], ["Mg", "4a", 0, 0, 0], ["Mg", "24d", 0, 0.25, 0.25], ["Mg", "32f", 0.1213, 0.1213, 0.1213], ["Mg", "32f", 0.3311, 0.3311, 0.3311], ["Ge", "4b", 0.5, 0.5, 0.5]], "relaxed_in": "r²SCAN", "before_relaxation": {"source": "a guess, made by putting other elements into another crystal's structure, and relaxing or resizing it with learned potentials", "space_group": "Fm-3m", "cell": {"a": 14.32}, "sites": [["Y", "24e", 0.3001, 0, 0], ["Mg", "4a", 0, 0, 0], ["Mg", "24d", 0, 0.25, 0.25], ["Mg", "32f", 0.1198, 0.1198, 0.1198], ["Mg", "32f", 0.3294, 0.3294, 0.3294], ["Ge", "4b", 0.5, 0.5, 0.5]]}}, "values": {"formation_energy_eV_per_atom": -0.162, "energy_above_hull_meV_per_atom": 0, "cohesive_energy_eV_per_atom": 2.43, "band_gap_eV": 0.0, "states_at_fermi_level_per_eV_per_atom": 0.53, "unenhanced_sommerfeld_coefficient_mJ_per_K2_per_mol_of_atoms": 1.24, "density_g_per_cm3": 2.64, "volume_Å3_per_atom": 24.38, "magnetic_order": "none", "dimensions_of_bonding": 3, "is_polar": false, "nearest_neighbours_Å": {"Y–Ge": 2.87, "Mg–Mg": 2.92}, "neighbours": {"Y": "1 Ge at 2.87 Å and 12 Mg (4 at 3.45, 4 at 3.54 and 4 at 3.64 Å)", "Mg1": "8 Mg at 3.01 Å [cube]", "Mg2": "8 Mg (4 at 2.92 and 4 at 3.13 Å) and 4 Y at 3.64 Å [icosahedron]", "Mg3": "10 Mg at 3.01 to 3.47 Å and 3 Y at 3.54 Å", "Mg4": "9 Mg (3 at 2.92, 3 at 3.15 and 3 at 3.28 Å) and 3 Y at 3.45 Å [icosahedron]", "Ge": "6 Y at 2.87 Å [octahedron]"}, "lowest_mixture_of_other_formulas": [{"formula": "Y2Mg7", "space_group": "Cmcm", "share_of_atoms": 0.75, "formation_energy_eV_per_atom": -0.092, "structure_is_by_analogy": true}, {"formula": "Mg", "share_of_atoms": 0.15}, {"formula": "YMgGe", "space_group": "I4/mmm", "share_of_atoms": 0.1, "formation_energy_eV_per_atom": -0.754, "structure_is_by_analogy": true}], "energy_above_that_mixture_meV_per_atom": -17}, "notes_on_the_results": {"notes": ["The relaxed crystal is itself among the listed phases, one built by analogy with a form of Ac₆Mg₂₃Ge.", "No lower state came from starting with parallel or opposed spins."]}, "run_times": {"relaxation_and_ground_state": ["The learned potential PET-MAD, first guess at the structure, which DFT may not use (30 atoms): 20 s on 4 vCPUs (AMD EPYC).", "r²SCAN single point, 2 runs (30 atoms): 30 s (4×4×4 k-mesh, light settings) and 43 s (16 k-points, spin-polarised) on 4 vCPUs (Intel Xeon).", "r²SCAN single point, 8 runs: from 11 s (30 atoms, 5×5×5 k-mesh) to 47 s (60 atoms, 32 k-points, spin-polarised, light settings) on 16 vCPUs (Intel Xeon), summing to 4.0 min.", "r²SCAN relaxation (30 atoms, 4×4×4 k-mesh, 4 steps): 9 s on 16 vCPUs (AMD EPYC).", "r²SCAN single point with band energies (30 atoms, 4×4×4 k-mesh, bands at 32 k-points): 24 s on 16 vCPUs (Intel Xeon).", "Together these used 78 vCPU-minutes."]}}